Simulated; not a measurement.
{"formula": "LaCuOTe", "space_group": "P4/nmm", "property": "relaxed structure and ground state", "method": {"name": "vdW-DF2", "program": "VASP 6.6.1", "in_general": "The crystal is relaxed with density functional theory in VASP, a plane-wave PAW code, using vdW-DF2, a nonlocal van der Waals functional, with spin. DFT starts from a learned potential's guess (PET-MAD or PET-OMat) where that lies near the starting structure, and from the starting structure too where the guess goes far. A few collinear magnetic orders are tried wherever a moment survives, and the relaxation keeps the starting symmetry unless such an order lowers it. All this is at 0 K, for perfectly ordered crystals, without zero-point energy, spin–orbit coupling or a Hubbard U. VASP gives the energies, forces and stresses, and our own optimiser moves the atoms and the cell, with the stress corrected for the finite cutoff.", "caveats": ["Spin–orbit coupling, which is left out, may narrow this gap. In our tests on 257 tellurides, pooled over methods from PBE and r²SCAN to hybrids and G₀W₀, it took 0.2 eV off the gap in the median, and up to 0.6."]}, "values": {"volume_Å3_per_atom": 22.72, "density_g_per_cm3": 6.32, "formation_energy_eV_per_atom": -2.024, "band_gap_eV": 1.37, "least_direct_gap_eV": 1.37, "magnetic_order": "none"}, "structure": {"origin_choice": 2, "cell": {"a": 4.296, "c": 9.845}, "sites": [["La", "2c", 0.25, 0.25, 0.3783], ["Cu", "2a", 0.75, 0.25, 0], ["O", "2b", 0.75, 0.25, 0.5], ["Te", "2c", 0.25, 0.25, 0.8217]], "relaxed_in": "vdW-DF2", "starting_structure": "a calculated one from the Materials Project", "before_relaxation": {"space_group": "P4/nmm", "origin_choice": 2, "cell": {"a": 4.183, "c": 9.385}, "sites": [["La", "2c", 0.25, 0.25, 0.3737], ["Cu", "2a", 0.75, 0.25, 0], ["O", "2b", 0.75, 0.25, 0.5], ["Te", "2c", 0.25, 0.25, 0.8244]]}}, "notes_on_the_results": {"notes": ["Relaxed LaCuOTe: space group P4/nmm, 8 atoms in the primitive cell, 22.72 Å³ per atom, 6.32 g/cm³", "Neighbours: La has 4 O at 2.46 Å and 4 Te at 3.62 Å [LaO₄Te₄ square antiprism]. Cu has 4 Te at 2.77 Å and 4 Cu at 3.04 Å [CuTe₄ tetrahedron, angles 101 to 114°]. O has 4 La at 2.46 Å. Te has 4 Cu at 2.77 Å and 4 La at 3.62 Å. The shortest La–La distance is 3.87 Å.", "Formation energy: −2.024 eV per atom, from double hcp La (space group P6_3/mmc), fcc Cu (space group Fm-3m), O₂ molecules and trigonal Te (space group P3_121).", "Magnetism: no moments survive from a start with parallel spins.", "Band gap (vdW-DF2): 1.37 eV, direct, at Γ. Spin–orbit coupling, which is left out, may narrow this gap. In our tests on 257 tellurides, pooled over methods from PBE and r²SCAN to hybrids and G₀W₀, it took 0.2 eV off the gap in the median, and up to 0.6."]}, "run_times": {"this_calculation": ["VASP, vdW-DF2 single point, 2 runs (8 atoms): 52 s (100 k-points) and 64 s (32 k-points, spin-polarised, light settings) on 16 vCPUs.", "The learned potential PET-OMat, finite-difference Hessian to precondition DFT's relaxation (8 atoms): 9 s on 4 vCPUs (AMD EPYC).", "VASP, vdW-DF2 relaxation (8 atoms, 32 k-points, 4 steps): 2.3 min on 16 vCPUs (Intel Xeon).", "VASP, vdW-DF2 single point with band energies (8 atoms, 64 k-points, bands at 68 k-points): 1.8 min on 16 vCPUs (AMD EPYC).", "Together these used 97 vCPU-minutes."]}}